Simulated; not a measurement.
{"formula": "Y2ZnSe", "space_group": "Cmcm", "property": "Bader charges", "method": {"name": "r²SCAN, with Bader's analysis of the density", "program": "our DFT code", "known_error": "In our tests on over 100 crystals, our DFT code's and VASP's mean charges of an element differed by 0.01 e in the median, and by about 0.3 e at most, in perchlorates, where our DFT code's match a calculation with all the electrons."}, "notes": ["Sites are numbered by element in the order of the structure's list, and are given only where an element's atoms differ by 0.05 e or more.", "A Bader charge is not an oxidation state: in a salt it's usually smaller, and in an alloy it also counts how the atoms share the space.", "Our own script averages the atoms' charges, and gives any maximum of the density on a bond between two like atoms of a non-metal or metalloid to those atoms.", "Electrons between the atoms, as in an electride, count as an atom's unless the density has a maximum there."], "structure": {"cell": {"a": 4.056, "b": 22.697, "c": 4.143}, "sites": [["Y", "4c", 0, 0.0678, 0.25], ["Y", "4c", 0, 0.321, 0.25], ["Zn", "4c", 0, 0.4617, 0.25], ["Se", "4c", 0, 0.1936, 0.25]], "relaxed_in": "r²SCAN", "starting_structure": "a calculated one from the Alexandria database"}, "values": {"mean_charges_e": {"Y": 1.6, "Zn": -1.58, "Se": -1.62}, "charges_of_unlike_sites_e": {"Y1": 1.54, "Y2": 1.66}, "mean_basin_volumes_Å3": {"Y": 17.4, "Zn": 28.9, "Se": 31.7}}, "ground_state": {"method": "r²SCAN", "program": "our DFT code", "energy_above_hull_meV_per_atom": 0, "magnetic_order": "none"}, "run_times": {"this_property": ["Our DFT code, r²SCAN single point with Bader charges (8 atoms, 480 k-points, spin-polarised): 50 s on 16 vCPUs (AMD EPYC)."]}}